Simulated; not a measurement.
{"formula": "Cs4Au3Tl", "space_group": "Pmm2", "property": "Mössbauer parameters", "of": {"nucleus": "197Au"}, "method": {"name": "r²SCAN", "program": "dft", "known_error": "Those of linear gold(I) were 11 to 38% too small, and those of square-planar gold(III) up to 1.9 mm/s off, most of all where the measured one is near zero."}, "notes": ["Spin–orbit coupling is left out, which can move the gradients at and beside Au and Tl. In our tests it moved some heavy elements' by next to nothing, and Bi's in Bi₂Se₃ by over half.", "The line was fitted to shifts from −1.47 to +2.45 mm/s, so one outside that range may be further off."], "structure": {"cell": {"a": 4.992, "b": 5.196, "c": 13.383}, "sites": [["Cs", "1a", 0, 0, 0], ["Cs", "1b", 0, 0.5, 0.4789], ["Cs", "1c", 0.5, 0, 0.6787], ["Cs", "1d", 0.5, 0.5, 0.2172], ["Au", "1a", 0, 0, 0.2886], ["Au", "1b", 0, 0.5, 0.7902], ["Au", "1c", 0.5, 0, 0.4041], ["Tl", "1d", 0.5, 0.5, 0.892]], "relaxed_in": "r²SCAN", "starting_structure": "a calculated one from the Alexandria database"}, "values": {"sites": {"Au1": {"isomer_shift_mm_per_s": null, "quadrupole_splitting_mm_per_s": 2.11, "Vzz_1e21_V_per_m2": 18.8, "asymmetry": 0.6, "Vzz_axis": "along b"}, "Au2": {"isomer_shift_mm_per_s": null, "quadrupole_splitting_mm_per_s": -2.23, "Vzz_1e21_V_per_m2": -21.0, "asymmetry": 0.06, "Vzz_axis": "along a"}, "Au3": {"isomer_shift_mm_per_s": null, "quadrupole_splitting_mm_per_s": 2.13, "Vzz_1e21_V_per_m2": 18.9, "asymmetry": 0.63, "Vzz_axis": "along b"}}}, "ground_state": {"method": "r²SCAN", "program": "dft", "energy_above_hull_meV_per_atom": 47, "magnetic_order": "none"}, "notes_on_the_results": {"notes": ["The parameters are for atoms at rest. Velocities are for the γ ray of 77.3 keV. The splitting has the sign of eQVzz, for the ground level's tabulated quadrupole moment Q of +547 mb (Stone, IAEA, INDC(NDS)-0833, 2021). A site's number counts its element's sites in the structure's order.", "At Au1 the isomer shift comes out as +6.79 mm/s.", "At Au2 the isomer shift comes out as +6.03 mm/s.", "At Au3 the isomer shift comes out as +6.91 mm/s.", "By Löwdin's projections in the DFT code, Au1's d orbitals hold 9.80 electrons, and dxy + dx²−y² − (dxz + dyz)/2 − dz² is 0.00, with z along the axis of Vzz; Au2's d orbitals hold 9.75 electrons, and dxy + dx²−y² − (dxz + dyz)/2 − dz² is +0.06, with z along the axis of Vzz; Au3's d orbitals hold 9.79 electrons, and dxy + dx²−y² − (dxz + dyz)/2 − dz² is 0.00, with z along the axis of Vzz. These counts move charge from anions to cations, so they compare only between sites with like neighbours, and to about 0.03 electron. A positive imbalance makes Vzz more positive, but uneven p orbitals, which aren't counted, often outweigh it.", "The isomer shift is against a source in Pt, from the density at the nucleus by a straight line that is fitted to the measured shifts of 12 sites. It misses those by nearly a fifth of their range, so the shift isn't given as a value.", "The remaining notes are on the crystal's structure and ground state.", "Spin–orbit coupling takes the ground state's density of states at the Fermi level from 0.38 to 0.30 per eV per atom."]}, "run_times": {"this_property": ["r²SCAN single point with electric field gradients (8 atoms, 1,170 k-points): 5.4 min on 4 vCPUs (Intel Xeon).", "r²SCAN single point with electric field gradients on a coarser k-mesh as a check (8 atoms, 560 k-points): 71 s on 4 vCPUs (Intel Xeon).", "r²SCAN single point (8 atoms, 240 k-points): 77 s on 4 vCPUs (Intel Xeon).", "Together these used 31 vCPU-minutes."]}}